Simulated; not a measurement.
{"formula": "SrMg2Pt", "space_group": "Cmcm", "property": "electric field gradients and quadrupole couplings", "method": {"name": "r²SCAN", "program": "dft", "known_error": "In our tests on 74 crystals, 83 quadrupole couplings of various elements lay typically 10% from the measured ones, and within 25% four times in five, though small ones can be far off."}, "notes": ["The gradients are for atoms at rest. Vzz is the tensor's principal value of largest size. A coupling is the size of eQVzz/h, for the isotope's tabulated quadrupole moment Q (Stone, IAEA, INDC(NDS)-0833, 2021).", "Spin–orbit coupling is left out, which can move the gradients at and beside Pt. In our tests it moved some heavy elements' by next to nothing, and Bi's in Bi₂Se₃ by over half."], "caution": "Some of these results are doubtful; see the notes after them.", "values": {"sites": {"Sr": {"Vzz_1e21_V_per_m2": 6.57, "asymmetry": 0.88, "isotope": "87Sr", "quadrupole_coupling_size_MHz": 48.5, "highest_NQR_line_MHz": 7.55}, "Mg": {"Vzz_1e21_V_per_m2": 1.41, "asymmetry": 0.59, "Vzz_axis": "at 73° to its shortest bond (to Pt)", "isotope": "25Mg", "quadrupole_coupling_size_MHz": 6.79, "highest_NQR_line_MHz": 1.92}, "Pt": {"Vzz_1e21_V_per_m2": null}}}, "structure": {"cell": {"a": 4.34, "b": 11.297, "c": 8.13}, "sites": [["Sr", "4c", 0, 0.0514, 0.25], ["Mg", "8f", 0, 0.3296, 0.0618], ["Pt", "4c", 0, 0.7691, 0.25]], "relaxed_in": "r²SCAN", "starting_structure": "a calculated one from the Materials Cloud three-dimensional crystals database, as copied in the data set Massive Atomic Diversity"}, "ground_state": {"method": "r²SCAN", "program": "dft", "energy_above_hull_meV_per_atom": 0, "magnetic_order": "none"}, "notes_on_the_results": {"notes": ["In 10²¹ V/m², Vzz comes out as −9.38 (asymmetry 0.91) at Pt. That isn't given as a value, since it's what is left of large parts that cancel, on which our codes have disagreed.", "At Sr, a coarser mesh of k-points may change the gradient by up to a quarter, or by 0.04 × 10²¹ V/m² where it is small.", "Where the asymmetry is near 1, Vzz's sign and axis say little."]}, "run_times": {"this_property": ["r²SCAN single point with electric field gradients, 2 runs (8 atoms): 10 s (1,920 k-points) and 15 s (960 k-points) on 16 vCPUs (AMD EPYC)."]}}